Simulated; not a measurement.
{"formula": "Ra3PoSe2", "space_group": "P-3m1", "property": "spin–orbit splittings at the band edges", "method": {"name": "r²SCAN with spin–orbit coupling", "program": "dft", "known_error": "In our tests on 11 semiconductors with no atom heavier than tellurium, r²SCAN's split-off energies were typically 5% under the measured ones (in Carrier and Wei, arXiv:cond-mat/0403409), while its gaps are usually too narrow, and its spin splittings have had only one test against measurement (Sakano et al., arXiv:1205.3005)."}, "notes": ["The bands, and so the gap, were made self-consistent with spin–orbit coupling, with no atom moved.", "The crystal has an inversion, which with time reversal keeps every level twofold, so no band's spins are split.", "The remaining notes are on the crystal's structure and ground state.", "Nearly all the compounds of Po and Ra from which the hull is built are copies of like elements' compounds, so a missing competing phase is likelier than usual.", "Without spin–orbit coupling, the gap in r²SCAN+rVV10 of a compound of Pb, Bi or Po can be far wider than the real one, as it is in PbTe and Bi₂Te₃.", "With spin–orbit coupling a gap in r²SCAN+rVV10 is usually too narrow, so it needn't be nearer the real one than the gap without."], "structure": {"cell": {"a": 4.929, "c": 12.126}, "sites": [["Ra", "1a", 0, 0, 0], ["Ra", "2d", "1/3", "2/3", 0.3157], ["Po", "1b", 0, 0, 0.5], ["Se", "2d", "1/3", "2/3", 0.842]], "relaxed_in": "r²SCAN+rVV10", "starting_structure": "a guess, made by putting other elements into another crystal's structure, with its cell estimated from like compounds, by learned potentials and a fit to DFT's volumes"}, "values": {"r²SCAN_gap_without_the_coupling_eV": 2.0, "r²SCAN_gap_with_the_coupling_eV": 1.4, "valence_top_at": "Γ", "conduction_bottom_at": "M", "valence_spin_splitting_meV": 0, "valence_spin_splitting_coefficient_α_eV_Å": 0, "conduction_spin_splitting_meV": 0, "conduction_spin_splitting_coefficient_α_eV_Å": 0}, "ground_state": {"method": "r²SCAN+rVV10", "program": "dft", "energy_above_hull_meV_per_atom": 17, "magnetic_order": "none"}, "notes_on_the_results": {"notes": ["Without the coupling, the valence edge at Γ has three levels within 388 meV. With it, the second pair of levels there lies 436 meV lower than the first, and the third 1.54 eV lower. The closest fit to one threefold level has a split-off energy of 1.28 eV. That doesn't count as a value, since levels so far apart may be unrelated, and fit by chance.", "Without the coupling, the conduction edge isn't a threefold level that lies clear of the other bands, so it gets no split-off energy."]}, "run_times": {"this_property": ["r²SCAN single point, 2 runs (6 atoms): 10 s (50 k-points) and 17 s (144 k-points) on 4 vCPUs (Intel Xeon).", "r²SCAN single point with band energies, 3 runs (6 atoms, 50 k-points): from 13 s (bands at 11 k-points) to 23 s (bands at 51 k-points) on 4 vCPUs (Intel Xeon), summing to 51 s.", "r²SCAN+SOC single point with band energies (6 atoms, 50 k-points, with a search for the band edges over many further k-points): 1.7 min on 16 vCPUs (AMD EPYC).", "Together these used 32 vCPU-minutes."]}}